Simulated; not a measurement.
{"material": "amorphous Al₆₀Si₂₆Hf₁₄ oxide", "family": "amorphous high-κ oxides", "design": {"base": "Al", "second": "Si", "second_percent": 26, "third": "Hf", "third_percent": 14, "fourth": null, "fourth_percent": 0, "nitrogen": 0}, "nominal_atomic_percent": {"Al": 22.22, "Hf": 5.19, "O": 62.96, "Si": 9.63}, "method": "One cell of this glass, which learned potentials quenched from the melt and DFT then relaxed. One cell's values scatter about the glass's. Springs kept the hot anions from pairing. So fast a quench leaves more disorder than a real glass has, and the composition may really crystallise or unmix. VASP then calculated the cells in r²SCAN+rVV10 at one k-point, without spin. A cell counts as relaxed if no force is over 0.15 eV/Å. A learned potential proposes how the ions follow a strain or a field, and directions in which it slides are pinned. That can leave one cell's modulus a fifth too high. The moduli are Voigt's averages, an upper bound. Neighbours are counted within 1.32 times the cation's usual distance to its three nearest anions, and their means are over the cations. The mean bond length averages each kind of bond's median. The formation energy is from the elements' crystals and molecules, whose runs had their own cutoff and k-meshes, with no correction. The electrons' responses are plain r²SCAN's. The spectrum is of independent electrons on a finer mesh, with the empty bands raised by HSE06's shift. Tauc's line is fitted where α is 30,000 to 200,000 per cm, and no gap is given where it ends well below the cells' lowest transitions. The index is at 633 nm, from ε∞ in a finite field, with that spectrum's dispersion.", "check_against_measurements": {"summary": "Against measurements on dense films and bulk glasses of oxides and oxynitrides, this method's mean error, and its root-mean-square error in a change, were: density 1% low and 5% (45 cases); Young's modulus 18% low and 21% (29 cases); index 1% high and 3% (34 cases); dielectric constant κ 3% low and 37% (76 cases); Tauc gap 13% low and 23% (31 cases, and 1 with no value). Over amorphous materials of all sorts, they were 1% high and 2% for 50 bond lengths, and 1% high and 13% for 53 coordination numbers. No formation energy or thermal conductivity was compared.", "properties": {"density": {"bar": "met", "least_change_taken_as_resolved": "12%"}, "Young's modulus": {"bar": "missed, with an error in a change of 21% (23% among films), against a bar of 11% and 64% for predicting no change", "least_change_taken_as_resolved": "26%"}, "refractive index": {"bar": "missed, with an error in a change of 4.1% among films, against a bar of 3.5% and 19% for predicting no change", "least_change_taken_as_resolved": "7%"}, "dielectric constant κ": {"bar": "missed, with an error in a change of 37% (45% among films), against a bar of 15% and 90% for predicting no change", "least_change_taken_as_resolved": "57%"}, "Tauc gap": {"bar": "missed, with an error in a change of 23%, against a bar of 9% and 39% for predicting no change", "least_change_taken_as_resolved": "26%"}, "mean bond length": {"bar": "missed, with an error in a change of 2.7% among films, against a bar of 2% and 22% for predicting no change", "least_change_taken_as_resolved": "4%"}, "mean coordination number": {"bar": "missed, with an error in a change of 13% (15% among films), against a bar of 10% and 69% for predicting no change", "least_change_taken_as_resolved": "17%"}}}, "atoms_in_the_cell": {"Al": 22, "Hf": 5, "O": 63, "Si": 10}, "density_g_per_cm3": 3.947, "mean_coordination": 4.595, "mean_bond_length_angstrom": 1.822, "formation_energy_ev_per_atom": -3.194, "static_dielectric_constant": 9.274, "refractive_index": 1.696, "tauc_gap_ev": 6.167, "electronic_dielectric_constant": 2.83, "hse06_gap_between_levels_at_gamma_ev": 5.545, "failures": ["It gave no elastic constants. They came out unstable, which this method's noise can cause."], "structure_from_the_learned_potential": {"cubic_cell_side_angstrom": 10.543, "positions_angstrom": {"Al": [[7.178, 10.012, 8.053], [6.607, 1.235, 3.558], [5.164, 7.922, 6.639], [9.766, 5.554, 4.705], [6.517, 0.064, 0.406], [2.564, 8.045, 7.943], [9.265, 8.779, 0.515], [0.854, 3.075, 3.341], [1.097, 5.694, 9.466], [5.646, 3.816, 2.069], [7.815, 3.451, 5.858], [6.963, 6.151, 4.366], [4.177, 1.083, 1.549], [2.664, 3.995, 1.037], [3.939, 2.418, 4.342], [3.501, 5.001, 8.682], [6.784, 9.051, 2.739], [4.195, 2.343, 9.774], [4.444, 6.354, 2.589], [7.549, 7.34, 8.8], [6.634, 4.305, 9.379], [9.248, 4.536, 8.562]], "Hf": [[1.915, 8.974, 0.56], [7.062, 6.408, 1.401], [10.356, 5.713, 1.381], [8.97, 0.208, 5.231], [0.015, 9.992, 8.44]], "O": [[4.693, 2.43, 2.678], [2.333, 4.447, 9.895], [10.005, 1.425, 8.876], [8.006, 3.181, 9.042], [6.547, 4.554, 0.618], [4.399, 7.932, 8.318], [2.291, 2.38, 3.882], [7.623, 0.534, 9.523], [8.76, 10.207, 7.127], [5.092, 9.337, 5.605], [0.121, 8.664, 1.937], [9.374, 3.599, 6.884], [0.224, 4.055, 4.792], [7.735, 1.923, 5.047], [8.76, 4.598, 2.012], [5.784, 0.083, 2.156], [4.058, 4.906, 1.639], [10.184, 4.712, 10.117], [5.536, 7.696, 2.088], [2.977, 10.338, 1.426], [5.78, 6.333, 5.705], [7.779, 5.589, 8.703], [7.479, 10.241, 3.904], [6.033, 5.367, 3.017], [7.737, 9.408, 1.211], [10.323, 6.585, 3.37], [9.885, 9.164, 4.476], [4.891, 3.948, 9.251], [1.548, 2.924, 6.897], [1.713, 8.296, 4.006], [2.078, 9.255, 9.137], [8.751, 8.532, 9.249], [3.238, 7.82, 6.249], [4.737, 3.885, 4.877], [3.988, 5.074, 7.062], [0.007, 5.703, 7.989], [3.164, 2.385, 0.678], [5.406, 1.491, 0.162], [8.728, 2.108, 0.667], [7.138, 2.681, 2.574], [1.283, 6.305, 5.664], [2.4, 6.397, 8.512], [0.04, 9.812, 10.433], [1.33, 0.306, 7.248], [6.477, 4.022, 6.835], [8.106, 4.85, 4.737], [8.851, 7.006, 0.822], [1.218, 4.277, 2.039], [3.46, 6.462, 3.968], [0.697, 8.192, 7.388], [6.771, 8.274, 7.519], [5.668, 9.544, 9.837], [7.58, 7.436, 3.36], [6.215, 7.073, 10.075], [5.263, 1.191, 4.668], [3.526, 1.164, 6.124], [3.662, 7.811, 0.285], [10.386, 1.573, 5.428], [9.874, 2.357, 2.89], [5.986, 0.535, 7.278], [3.205, 1.758, 8.553], [1.064, 6.841, 0.292], [9.355, 6.694, 5.985]], "Si": [[8.67, 1.788, 9.641], [2.364, 1.508, 7.249], [0.173, 8.248, 3.485], [2.472, 7.219, 4.954], [0.163, 2.981, 6.074], [5.001, 0.332, 6.031], [8.67, 2.961, 2.038], [0.182, 6.805, 6.791], [5.199, 4.747, 6.125], [4.909, 8.137, 9.88]]}}, "structure_relaxed_by_dft": {"cubic_cell_side_angstrom": 10.529, "positions_angstrom": {"Al": [[7.168, 10.011, 8.022], [6.611, 1.233, 3.553], [5.157, 7.907, 6.642], [9.753, 5.546, 4.696], [6.512, 0.066, 0.406], [2.555, 8.038, 7.932], [9.268, 8.768, 0.517], [0.848, 3.059, 3.342], [1.084, 5.684, 9.449], [5.624, 3.816, 2.073], [7.807, 3.451, 5.844], [6.956, 6.15, 4.355], [4.185, 1.082, 1.547], [2.651, 3.977, 1.037], [3.929, 2.403, 4.339], [3.488, 5.004, 8.674], [6.782, 9.037, 2.726], [4.199, 2.343, 9.758], [4.431, 6.357, 2.563], [7.56, 7.334, 8.796], [6.62, 4.3, 9.374], [9.232, 4.526, 8.553]], "Hf": [[1.909, 8.959, 0.569], [7.068, 6.393, 1.4], [10.349, 5.707, 1.382], [8.963, 0.209, 5.221], [0.01, 9.975, 8.441]], "O": [[4.683, 2.428, 2.675], [2.324, 4.444, 9.888], [9.991, 1.43, 8.855], [7.986, 3.172, 9.031], [6.532, 4.542, 0.622], [4.389, 7.913, 8.318], [2.282, 2.358, 3.879], [7.614, 0.513, 9.498], [8.745, 10.196, 7.114], [5.101, 9.32, 5.603], [0.112, 8.657, 1.932], [9.358, 3.598, 6.877], [0.227, 4.053, 4.784], [7.726, 1.919, 5.038], [8.742, 4.603, 1.996], [5.786, 0.091, 2.151], [4.042, 4.892, 1.639], [10.169, 4.7, 10.105], [5.539, 7.693, 2.083], [2.999, 10.313, 1.423], [5.778, 6.334, 5.696], [7.765, 5.581, 8.7], [7.48, 10.223, 3.892], [6.02, 5.366, 3.014], [7.733, 9.396, 1.198], [10.312, 6.576, 3.363], [9.878, 9.145, 4.482], [4.877, 3.953, 9.239], [1.55, 2.921, 6.901], [1.719, 8.288, 3.987], [2.074, 9.242, 9.133], [8.788, 8.505, 9.234], [3.238, 7.821, 6.241], [4.706, 3.879, 4.875], [3.993, 5.1, 7.062], [10.526, 5.699, 7.978], [3.163, 2.374, 0.672], [5.417, 1.501, 0.156], [8.693, 2.085, 0.671], [7.121, 2.687, 2.581], [1.28, 6.303, 5.651], [2.382, 6.392, 8.496], [0.047, 9.822, 10.433], [1.332, 0.291, 7.232], [6.467, 4.016, 6.818], [8.097, 4.841, 4.719], [8.847, 6.997, 0.813], [1.207, 4.263, 2.038], [3.46, 6.451, 3.957], [0.691, 8.191, 7.374], [6.762, 8.273, 7.529], [5.629, 9.531, 9.858], [7.587, 7.423, 3.34], [6.217, 7.065, 10.067], [5.259, 1.184, 4.653], [3.52, 1.168, 6.105], [3.647, 7.765, 0.305], [10.382, 1.572, 5.42], [9.852, 2.354, 2.886], [5.969, 0.549, 7.273], [3.212, 1.748, 8.541], [1.054, 6.844, 0.287], [9.335, 6.688, 5.972]], "Si": [[8.652, 1.779, 9.625], [2.361, 1.497, 7.241], [0.173, 8.236, 3.482], [2.475, 7.214, 4.945], [0.166, 2.98, 6.072], [4.992, 0.335, 6.018], [8.649, 2.96, 2.031], [0.177, 6.802, 6.78], [5.187, 4.747, 6.113], [4.895, 8.112, 9.884]]}}, "run_times": ["melt and quench on the learned potential PET-MAD-S 1.6 (with VASP's single points, to correct its pressure), 6 runs (97 to 100 atoms): 6,521 to 7,112 s each on 4 vCPUs (AMD EPYC).", "r²SCAN+rVV10 relaxation in VASP, 6 runs (97 to 100 atoms): 231 to 605 s each on 16 vCPUs (AMD EPYC, Intel Xeon).", "r²SCAN response to a field in VASP, 4 runs (97 to 100 atoms): 555 to 1,516 s each on 16 vCPUs (AMD EPYC, Intel Xeon).", "r²SCAN+rVV10 force constants in VASP, 4 runs (97 to 100 atoms): 490 to 914 s each on 16 vCPUs (AMD EPYC, Intel Xeon).", "r²SCAN+rVV10 elastic constants in VASP, with no result: 1,140 s on 16 vCPUs (AMD EPYC).", "HSE06 levels in VASP, 4 runs (97 to 100 atoms): 80 to 155 s each on 16 vCPUs (AMD EPYC).", "r²SCAN optical spectrum in VASP, 4 runs (97 to 100 atoms): 446 to 584 s each on 16 vCPUs (AMD EPYC).", "r²SCAN+rVV10 elastic constants in VASP, 5 runs (97 to 100 atoms): 902 to 1,149 s each on 16 vCPUs (AMD EPYC)."]}